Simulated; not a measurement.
{"formula": "TaFe2Ru", "space_group": "P4mm", "property": "relaxed structure and formation energy", "method": {"name": "r²SCAN", "program": "dft", "known_error": "On magnetic metals in our tests, it missed measured formation enthalpies by 0.08 eV per atom and volumes by 2% on average. Its competing phases and elements may have used any of our builds. Put on one zero, their energies agreed within 0.13 meV per atom in nine of ten, but about one magnetic run in fifty ended in another state."}, "notes": ["A learned potential took the relaxation's first steps, and DFT finished it. No distortion of lower symmetry was looked for, except any that an order of spins or orbitals brings, so the crystal may be unstable against one.", "The values with spin–orbit coupling rest on a further run, with no atom moved and the spins started along c. All the others leave it out.", "The hull is built from a list of measured and predicted phases of these elements, in the same method. Most of those were relaxed by a learned potential and then loosely by DFT, which in a few left the potential's cell as it was.", "In our tests the cohesive energies of 22 transition metals missed by 0.4 eV per atom on average, and a compound carries its elements' errors in proportion.", "The states at the Fermi level are averaged over about 0.1 eV.", "A label such as Fe1 counts that element's sites, in the structure's order.", "The formation energy is relative to bcc Ta, ferromagnetic bcc Fe and hcp Ru.", "Our list of phases has no other structure of this formula, so none was compared.", "r²SCAN puts the magnetic metals Cr, Fe and Co too low in energy beside many of their compounds, so one that has been made can seem unstable, most of all where that element is among its competing phases. In our tests, the formation energies of CoSb, Co₂P, Zr₂Co, HfCo₂, FeGe, FeSi and Cr₃Si lay about 0.1 to 0.2 eV per atom above measured ones, but those of Pt's alloys with Cr or Fe (CrPt₃, FePt, FePt₃ and Fe₃Pt) lay about as far below.", "r²SCAN can give a metal moments that are too large, or that the real one lacks, and can choose the wrong order."], "values": {"formation_energy_eV_per_atom": -0.162, "energy_above_hull_meV_per_atom": 52, "cohesive_energy_eV_per_atom": 6.06, "band_gap_eV": 0.0, "states_at_fermi_level_per_eV_per_atom": 0.24, "unenhanced_sommerfeld_coefficient_mJ_per_K2_per_mol_of_atoms": 0.57, "density_g_per_cm3": 11.83, "volume_Å3_per_atom": 13.81, "magnetic_order": "ferromagnetic", "kind_of_order_is_decided_in_this_method": true, "net_moment_μB_per_formula_unit": 4.95, "formation_energy_with_spin_orbit_eV_per_atom": -0.168, "band_gap_with_spin_orbit_eV": 0.0, "states_at_fermi_level_with_spin_orbit_per_eV_per_atom": 0.25, "dimensions_of_bonding": 3, "is_polar": true, "nearest_neighbours_Å": {"Fe–Fe": 2.53, "Ta–Fe": 2.64, "Fe–Ru": 2.65}, "neighbours": {"Ta": "6 Fe (4 at 2.64, 1 at 2.83 and 1 at 3.06 Å), 4 Ru at 2.65 Å and 4 Ta at 3.06 Å", "Fe1": "4 Fe at 2.53 Å, 4 Ru at 2.65 Å and 2 Ta at 2.83 and 3.06 Å", "Fe2": "4 Fe at 2.53 Å, 4 Ta at 2.64 Å and 2 Ru at 2.84 and 3.04 Å", "Ru": "6 Fe (4 at 2.65, 1 at 2.84 and 1 at 3.04 Å), 4 Ta at 2.65 Å and 4 Ru at 3.06 Å"}, "lowest_mixture_of_other_formulas": [{"formula": "TaRu", "space_group": "P2/m", "share_of_atoms": 0.5, "formation_energy_eV_per_atom": -0.429, "structure_is_from": "our own calculations"}, {"formula": "Fe", "share_of_atoms": 0.5}], "energy_above_that_mixture_meV_per_atom": 52}, "structure": {"cell": {"a": 3.064, "c": 5.886}, "sites": [["Ta", "1a", 0, 0, 0], ["Fe", "1a", 0, 0, 0.4804], ["Fe", "1b", 0.5, 0.5, 0.257], ["Ru", "1b", 0.5, 0.5, 0.7399]], "relaxed_in": "r²SCAN", "before_relaxation": {"source": "a calculated one from the Alexandria database", "space_group": "P4mm", "cell": {"a": 3.083, "c": 5.874}, "sites": [["Ta", "1a", 0, 0, 0], ["Fe", "1a", 0, 0, 0.4768], ["Fe", "1b", 0.5, 0.5, 0.2548], ["Ru", "1b", 0.5, 0.5, 0.7375]]}}, "notes_on_the_results": {"notes": ["Its electrons could fill whole bands, but these overlap the next by at least 0.94 eV."]}, "run_times": {"relaxation_and_ground_state": ["The learned potential PET-OMat, first guess at the structure, which DFT may not use (4 atoms): 8 s on 4 vCPUs (AMD EPYC).", "r²SCAN single point, 15 runs: from 6 s (4 atoms, 810 k-points, light settings) to 47 s (8 atoms, 400 k-points, spin-polarised, light settings) on 4 vCPUs (Intel Xeon), summing to 4.8 min.", "r²SCAN single point, 6 runs (spin-polarised): from 7 s (16 atoms, 200 k-points, light settings) to 12 s (16 atoms, 256 k-points, light settings) on 16 vCPUs, summing to 59 s.", "r²SCAN relaxation, 2 runs (4 atoms, 648 k-points, spin-polarised): 16 s (7 steps) and 35 s (9 steps) on 4 vCPUs (Intel Xeon).", "r²SCAN relaxation, 3 runs (spin-polarised): from 26 s (4 atoms, 3,600 k-points, 6 steps) to 45 s (4 atoms, 3,600 k-points, 5 steps) on 16 vCPUs (Intel Xeon), summing to 1.8 min.", "r²SCAN single point, 4 runs (4 atoms, spin-polarised, light settings): from 26 s (784 k-points) to 50 s (810 k-points) on 4 vCPUs (Intel Xeon), summing to 2.2 min.", "r²SCAN single point with band energies (4 atoms, 3,600 k-points, bands at 337 k-points, spin-polarised): 13 s on 16 vCPUs (AMD EPYC).", "r²SCAN single point with density of states (4 atoms, 2,744 k-points, spin-polarised): 39 s on 4 vCPUs (Intel Xeon).", "r²SCAN+SOC single point with density of states (4 atoms, 2,744 k-points): 13 s on 16 vCPUs (AMD EPYC).", "Together these used 86 vCPU-minutes."]}}